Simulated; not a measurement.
{"formula": "LiHSO4", "space_group": "P2_1/c", "property": "lattice thermal conductivity", "of": {"temperature_K": 300}, "method": {"name": "the phonons' Boltzmann equation with three-phonon, four-phonon and isotope scattering, and wave-like tunnelling between branches, on forces from r²SCAN+rVV10", "program": "The DFT code, phono3py 4.13 and FourPhonon 1.3, with our own scripts for the force constants", "known_error": "In our tests near 300 K, some in PBEsol, crystals that were too anharmonic for this method or had imaginary modes came out at 0.3 to 4 times the measured value."}, "notes": ["The crystal is taken as perfectly ordered, and any mixing of its elements on one kind of site, as in a solid solution, would usually lower the conductivity, and greatly if their masses differ widely.", "An element's sites are numbered in the order in which the structure lists them.", "Wavevectors q are in the reciprocal axes of the conventional cell.", "The remaining notes are on the crystal's structure and ground state.", "The gap in r²SCAN+rVV10 is typically 20 to 30% too narrow, by our tests."], "caution": "Some of these results are doubtful; see the notes after them.", "structure": {"cell": {"a": 4.928, "b": 7.199, "c": 8.564, "beta": 92.77}, "sites": [["Li", "4e", 0.0128, 0.1978, 0.0047], ["H", "4e", 0.3426, 0.6165, 0.2684], ["S", "4e", 0.2901, 0.5164, 0.7887], ["O", "4e", 0.1793, 0.5083, 0.6265], ["O", "4e", 0.1937, 0.1336, 0.3825], ["O", "4e", 0.2506, 0.7001, 0.8582], ["O", "4e", 0.3955, 0.0024, 0.7165]], "relaxed_in": "r²SCAN+rVV10", "starting_structure": "a calculated one from the Materials Project"}, "values": {"conductivity_W_per_m_K": null}, "ground_state": {"method": "r²SCAN+rVV10", "program": "dft", "energy_above_hull_meV_per_atom": 0, "magnetic_order": "none"}, "notes_on_the_results": {"notes": ["The conductivity isn't settled, since the calculation gives its phonons a mean width of 13.9% of their frequencies, which is too wide for the method, whose limit is 8%. That width may be the method's error, since the crystal has stiff bonds, with phonons up to 3076 cm⁻¹, and where such bonds swing, as in a molecular ion, this method can overstate four-phonon scattering. Without four-phonon scattering, whose calculated rates are unsure once they are so high, the mean width would be 3.1%. The fitted force constants give no imaginary phonon.", "Much of the heat would pass by tunnelling between modes, which this method overestimates in a crystal of weakly bound layers, chains or molecules. The solution itself came to 1.31 W/(m K), as a mean over directions. That and the figures below may be far off, and count as no values. In our tests, crystals that were too anharmonic mostly came out at 0.4 to 0.9 times their measured conductivities, but CuI at 4 times. The force constants were fitted to the forces in 70 randomly displaced supercells, with Born charges found by perturbation theory with r²SCAN.", "By direction, the solution came to 1.00 W/(m K) along a, 1.54 along b and 1.40 along c. The lowest isn't settled, since much of it is tunnelling between modes, which this method overestimates across weakly bound layers or chains.", "The heat capacity is 2.18 MJ/(m³ K). In displacements as large as classical thermal motion's, the cubic forces are 14% of the harmonic ones. The strongest bonds set that figure, which says little of a loosely held atom. Over all the modes, most of which carry little heat, the phonons' widths are on average 13.9% of their frequencies, and would be 3.1% without four-phonon scattering. Four-phonon collisions make 44% of the scattering of those that carry the heat.", "Half of the heat is carried by phonons below 39 cm⁻¹, and nine tenths below 335, in a spectrum that reaches 3076 and whose widest gap runs from 1355 to 2965. Half is carried by free paths of over 8.0 nm, in modes that hold 0.55% of the heat capacity. Half is carried by phonons that are faster than 2.8 km/s, and half by those that live longer than 2.8 ps. These medians follow whichever modes still carry the heat, so more scattering can raise them.", "By frequency, in steps of 50 cm⁻¹ from zero, the shares of the heat are 60, 20, 6, 2, 1, 0, 2, 2 and 2%, with 5% above 450. By branch, counted from the lowest at each wavevector, the first 6 carry 32, 20, 23, 3, 1 and 0%, and the other 78 together 21%.", "These are the 8 modes with the largest shares of the heat on this mesh of 225 wavevectors, each with its number of equivalent wavevectors, its frequency, speed and lifetime, and their joint share: branch 1 at q = (1/9, 1/5, 0), ×4, 20 cm⁻¹, 4.0 km/s, 5.2 ps, 4.9%; branch 3 at q = (0, 0, 1/5), ×2, 38 cm⁻¹, 4.8 km/s, 6.9 ps, 4.9%; branch 1 at q = (1/9, 0, 0), ×2, 19 cm⁻¹, 3.5 km/s, 11 ps, 4.0%; branch 2 at q = (0, 1/5, 1/5), ×4, 36 cm⁻¹, 4.1 km/s, 4.0 ps, 4.0%; branch 3 at q = (0, 1/5, 0), ×2, 49 cm⁻¹, 4.6 km/s, 4.4 ps, 3.6%; branch 1 at q = (0, 1/5, 1/5), ×4, 24 cm⁻¹, 3.2 km/s, 5.0 ps, 3.1%; branch 1 at q = (1/9, 1/5, −1/5), ×4, 18 cm⁻¹, 3.0 km/s, 6.0 ps, 2.9%; branch 3 at q = (1/9, 0, 0), ×2, 25 cm⁻¹, 3.4 km/s, 7.9 ps, 2.7%. The modes nearest Γ also stand for the longer waves that the mesh misses, so their shares, and those of the lowest frequencies, depend on the mesh. The four-phonon rates are sampled at random, so the lifetime and share of a mode that is scattered mostly that way can be far off.", "It would be 68% higher without four-phonon scattering, 1% higher with one isotope of each element, and the same by relaxation times. Tunnelling between modes gives 49% of it, or 0.64 W/(m K), which is left out of the shares of the heat above. Our own correction for the longest sound waves, which phono3py's mesh samples poorly, gives 9% of the conductivity. In grains of 100 nm, whose walls scatter every phonon, it is 1.23 W/(m K), or 94% as much. That includes 0.64 W/(m K) of tunnelling, which was calculated again with the walls' scattering added to the modes' widths. Of the heat in those grains, tunnelling aside, half is carried below 45 cm⁻¹ and nine tenths below 354, and the lowest three branches carry 71%. Tunnelling isn't calculated again for the mean values without four-phonon scattering and with one isotope of each element, but is held at 0.64 W/(m K).", "By the fitted force constants, the lowest optical mode at Γ is 63 cm⁻¹, moving the atoms mostly along b, with 70% of its kinetic energy on O (30% on O4 and 20% on O2) and 24% on S; and the lowest mode of the waves that double the cell, at q = (0, 0, 1/2), is 37 cm⁻¹, with 64% of its kinetic energy on O (21% on O4 and 16% on O2) and 29% on S. Under 40 cm⁻¹ the fit can be off by tens of cm⁻¹, and can hide a weak instability. A mode can be low because its atoms are heavy, so these shares needn't show which atom is held most loosely.", "At 300 K its phonons are strongly damped. Heat then also shifts their frequencies, which is left out, and can change the value by a third or more. The widths and the four-phonon share may be too high, and the conductivity too low, since the crystal has stiff bonds, with phonons up to 3076 cm⁻¹, and where such bonds swing, as in a molecular ion, this method can overstate four-phonon scattering. Hydrogen's zero-point motion is large, and its effect on the force constants is left out. In our test, r²SCAN gave LiH 1.5 times its measured conductivity, and NaH 3 times a pressed pellet's.", "A separate calculation of its harmonic spectrum, by frozen waves, found no imaginary mode at its own wavevectors."]}, "run_times": {"this_property": ["Drawing of randomly displaced supercells: 4 s on 4 vCPUs (AMD EPYC).", "r²SCAN+rVV10 single point, 74 runs: from 7 s (112 atoms, 4 k-points) to 21 s (140 atoms, 6 k-points) on 16 vCPUs, summing to 15 min.", "r²SCAN DFPT permittivity and Born charges with their ground state (28 atoms, 36 k-points, further k-points of its own for the field's response): 16 s on 16 vCPUs (AMD EPYC).", "phono3py and FourPhonon, phonon Boltzmann transport with three-phonon scattering and randomly sampled four-phonon processes, after a fit of force constants to given forces (28 atoms, 225 three-phonon q-points): 9.5 min on 16 vCPUs (AMD EPYC).", "Together these used 6.5 vCPU-hours."]}}